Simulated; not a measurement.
{"formula": "Nb3B4", "space_group": "Immm", "property": "pair of antisites", "of": {"defect": "B and Nb on each other's sites", "ends_as": "another defect, in which an exchanged atom lies far from the site that it was given", "charge": 0}, "method": {"name": "r²SCAN supercell, relaxed in a fixed cell", "program": "dft", "known_error": "It wasn't checked against measurement; in seven tests a larger cell changed it by up to 0.34 eV, and may change it by more where the two atoms aren't neighbours or leave their sites."}, "notes": ["Two nearby atoms of unlike elements, from among B and Nb, were exchanged in a supercell of 63 atoms that repeats every 9.4 Å, and all atoms were relaxed in the fixed cell.", "An element's sites are numbered in the order in which the structure lists them."], "caution": "Some of these results are doubtful; see the notes after them.", "structure": {"cell": {"a": 3.145, "b": 3.304, "c": 14.088}, "sites": [["Nb", "2a", 0, 0, 0], ["Nb", "4j", 0.5, 0, 0.185], ["B", "4i", 0, 0, 0.4359], ["B", "4j", 0.5, 0, 0.3675]], "relaxed_in": "r²SCAN", "starting_structure": "a calculated one from the Materials Project"}, "values": {"energy_to_exchange_two_nearby_atoms_eV": 8.55}, "ground_state": {"method": "r²SCAN", "program": "dft", "energy_above_hull_meV_per_atom": 0, "magnetic_order": "none"}, "notes_on_the_results": {"notes": ["The cheapest pair that stays exchanged is B1–Nb2 (3.88 Å), whose exchange takes 8.55 eV.", "The exchanged B ends 0.9 Å from the site that it was given, so the energy is that of what the swap turns into, and not of a plain pair of antisites. The distances that shorten by 0.4 Å or more, to under 3.6 Å, are 1 Nb–Nb from 3.88 to 3.09 Å, 4 B–Nb from 2.93 to 2.39 Å, 2 B–Nb from 3.19 to 2.42 Å, 1 B–B from 2.37 to 1.65 Å, 1 B–B from 2.57 to 1.71 Å, 2 B–Nb from 3.87 to 2.57 Å and 10 more, which may include new bonds. Besides, 2 B and 1 Nb move by 0.9 to 1.6 Å.", "A learned potential (PET-OMat) gave DFT its first guesses. It also pushed the atoms around this pair to look for other minima, and the lowest that it reached in that way led DFT to a higher form. Also relaxed: B1–Nb2 (3.88 Å) from a pushed guess, 0.24 eV higher; B1–Nb2 (3.94 Å) from its first guess, 0.30 eV higher; B2–Nb2 (2.57 Å) from a pushed guess, 0.31 eV higher; B1–Nb2 (3.94 Å) from a pushed guess, 0.55 eV higher; B2–Nb2 (2.57 Å) from its first guess, 0.95 eV higher. B1–Nb1 (2.45 Å), B1–Nb2 (2.37 Å), B2–Nb1 (2.49 Å) and B2–Nb2 (2.40 Å) don't count, since in that potential one of the two atoms goes back to its own site. Further pairs were relaxed only with that potential, which puts B2–Nb1 (4.01 Å), B1–Nb2 (3.87 Å), B1–Nb1 (5.08 Å) and B1–Nb1 (5.28 Å) higher, though it can misrank them."]}, "run_times": {"this_property": ["The learned potential PET-OMat, relaxations of a supercell with an antisite pair, 2 runs (63 atoms): 45 s (5 defect positions) and 96 s (6 defect positions) on 16 vCPUs.", "r²SCAN relaxation in a fixed cell, 8 runs (63 atoms, 3×3×3 k-mesh): from 75 s to 6.5 min (both of those: 5 steps) on 16 vCPUs, summing to 25 min.", "r²SCAN single point, 15 runs: from 26 s (7 atoms, 1,728 k-points) to 3.8 min (63 atoms, 192 k-points) on 16 vCPUs, summing to 33 min.", "r²SCAN single point (7 atoms, 243 k-points): 4 s on 4 vCPUs (Intel Xeon).", "Together these used 16 vCPU-hours.", "Its runs, timed or not, include those on the perfect crystal."]}}